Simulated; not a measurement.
{"formula": "Ba2Co2ClF7", "space_group": "P2_1/m", "property": "refractive index and optical absorption", "method": {"name": "r²SCAN+U by independent particles, moved to HSE06's gap, without excitons, local fields, phonons or spin–orbit coupling", "program": "dft", "known_error": "We have no test on magnets, and in our tests on 54 other crystals with direct gaps over 1.2 eV, it missed the refractive index measured below the gap by 3% on average."}, "notes": ["In a magnet one shift for all transitions is crude, and those within an ion's own shell, which colour many such crystals, are missing.", "The onsets share the error of HSE06's gap. In our tests on 44 magnetic insulators of 3d metals, HSE06 missed the measured gap, mostly an edge of absorption, by 0.7 eV on average, and was usually too wide.", "Coordinates of k are in the reciprocal axes of the conventional cell.", "The remaining notes are on the crystal's structure and ground state.", "In our tests on five chlorides and bromides, the gap in r²SCAN with a U was up to 1.5 eV too narrow. We have tested no fluoride, whose gap may be several eV too narrow.", "r²SCAN+U can choose the wrong magnetic order, or give one to a crystal that really has none."], "values": {"refractive_index_at_long_wavelengths": 1.61, "electronic_permittivity": 2.58, "refractive_index_at_589_nm": 1.62, "refractive_index_at_589_nm_by_polarisation": {"perpendicular to the bc plane": 1.6, "along b": 1.61, "along c": 1.64}, "birefringence_at_long_wavelengths": 0.04, "birefringence_at_589_nm": 0.043, "abbe_number": 65, "onset_of_direct_absorption_at_1_per_μm_eV": 5.93, "onset_above_band_gap_eV": 1.01, "onset_of_direct_absorption_at_10_per_μm_eV": 6.97, "direct_absorption_at_589_nm_per_μm": 0, "efficiency_of_an_ideal_solar_cell_0.5_μm_thick_by_direct_absorption_percent": 0.0}, "structure": {"cell": {"a": 7.666, "b": 5.815, "c": 8.943, "beta": 106.96}, "sites": [["Ba", "2e", 0.1662, 0.25, 0.4109], ["Ba", "2e", 0.204, 0.25, 0.9275], ["Co", "2e", 0.6725, 0.25, 0.2664], ["Co", "2e", 0.6859, 0.25, 0.8266], ["Cl", "2e", 0.6212, 0.25, 0.5318], ["F", "2e", 0.7537, 0.25, 0.0672], ["F", "4f", 0.126, 0.5055, 0.159], ["F", "4f", 0.1396, 0.4997, 0.6545], ["F", "4f", 0.4927, 0.0023, 0.1669]], "relaxed_in": "r²SCAN+U (U = 2.3 eV on Co)", "starting_structure": "a measured one from the Crystallography Open Database"}, "ground_state": {"method": "r²SCAN+U", "program": "dft", "energy_above_hull_meV_per_atom": 0, "magnetic_order": "ferrimagnetic"}, "notes_on_the_results": {"notes": ["Every transition is moved up by 1.15 eV, which makes the least direct gap 5.01 eV, as in HSE06. The band gap in HSE06 is 4.93 eV, and without a phonon or the flip of a spin nothing is absorbed between the two.", "The transition across r²SCAN+U's least direct gap, at a point near k = (0.5, 0.33, 0), is forbidden or nearly so: its Kane energy 2|p|²/m is under 0.01 eV. No transition at that point up to 3.0 eV higher has a mean Kane energy of 1 eV.", "Direct absorption that is under 1 per μm, but can still matter in a thick piece, begins at the least direct gap of 5.01 eV.", "Some polarisation reaches 1 per μm at 5.88 eV, and at 6.00 eV all of them do, a spread of 0.12 eV. The first polarisation lies perpendicular to the bc plane and the last at 7° from a, 22° apart.", "Up to 12 eV, the mean ε₂, smoothed, has peaks of 1.4 at 7.1 eV and 2.4 at 10.1 eV.", "The remaining notes are on the crystal's structure and ground state.", "Its opposed Co moments are equal, as in an antiferromagnet, and it counts as ferrimagnetic only because no symmetry relates their sites."]}, "run_times": {"this_property": ["HSE06 single point with band energies (24 atoms, 18 k-points, bands at 9 k-points, spin-polarised): 2.1 min on 16 vCPUs (AMD EPYC).", "r²SCAN+U single point with independent-particle optics, 2 runs (24 atoms, 120 k-points, spin-polarised): 2.5 min (1 k-point for the optics, 84 empty bands) and 40 min (119 empty bands) on 16 vCPUs (AMD EPYC).", "Together these used 12 vCPU-hours."]}}